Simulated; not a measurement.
{"formula": "ZnGeO3", "space_group": "R3c", "property": "point defect", "of": {"defect": "interstitial H"}, "method": {"name": "DD-RSH-CAM supercell at one k-point, with the atoms held where r²SCAN left them after a search in PBEsol, and corrected for its size", "program": "VASP 6.6.1, with our DFT code for the band gap and the permittivities, and pydefect 0.10.1 for the correction", "known_error": "Hydrogen's levels were 0.13 eV from measured ones on average in eight semiconductors, though in wide gaps it came out deep where a shallow state is also seen."}, "notes": ["Charges from +1 to −1 were calculated, in a supercell of 80 atoms whose images lie 10.0 Å apart. There, at one mean-value k-point, away from Γ, VASP relaxed ten defect structures with PBEsol, and then, with r²SCAN, the best at each charge that the defect held. A relaxation stops, often at its first step in the second functional, once it is predicted to gain under 4 meV more in the first or 8 meV in the second, and that gain is counted. One that runs out of steps may have up to 50 meV left. The size correction (after Kumagai and Oba) uses a static permittivity of 14 to 26 by axis.", "VASP then ran DD-RSH-CAM on four of the defect's structures and on the perfect cell, with the atoms held. Those are the states that were stable in r²SCAN or might become so, and the hybrid hasn't tested any other charge. The valence-band top is the perfect cell's highest level, moved by r²SCAN's step from its k-point to the true top, and the gap of 5.0 eV is DD-RSH-CAM's by our DFT code. DD-RSH-CAM's share of exact exchange falls from 100% at short range to 23% at long range, which is the inverse of the crystal's electronic permittivity, and is half way between at 0.3 Å.", "Only its likeliest places were calculated, so a lower one may have been missed. Only the nearest neighbours are listed, so longer bonds may be left out.", "The remaining notes are on the crystal's structure and ground state.", "The gap of an oxide of Zn, Cd, In or tetravalent Sn in r²SCAN is often half the real one."], "caution": "Some of these results are doubtful; see the notes after them.", "structure": {"cell": {"a": 5.016, "c": 13.051}, "sites": [["Zn", "6a", 0, 0, 0], ["Ge", "6a", 0, 0, 0.2238], ["O", "18b", 0.0542, 0.345, 0.2967]], "relaxed_in": "r²SCAN", "starting_structure": "a calculated one from the Open Quantum Materials Database"}, "values": {"host_band_gap_eV": 4.96, "stable_charges": [1, 0], "transition_levels": [{"charges": "+1/0", "above_valence_band_eV": 4.95, "below_conduction_band_eV": 0.01, "kind": "shallow donor"}]}, "ground_state": {"method": "r²SCAN", "program": "our DFT code", "energy_above_hull_meV_per_atom": 81, "magnetic_order": "none"}, "notes_on_the_results": {"notes": ["As the Fermi level rises through the gap, the defect's charge goes from +1 to 0. (+1/0) is shallow: no deeper state of its electron was found, and a hydrogen-like model with a calculated band mass of 0.26 free-electron masses binds it by roughly 0.012 eV. No negative state was found to be stable in the gap.", "Counting from the valence-band top, the study from r²SCAN's energies, in HSE06's gap of 3.7 eV, has (+1/0) shallow, about 0.012 eV from the conduction-band bottom by a hydrogen-like model.", "At a charge of +1, it has 1 O at 1.04 Å, and one Zn atom has moved 0.8 Å away from it.", "These further numbers aren't settled. Another state at a charge of 0 isn't counted, since some of the charge is in a band. If it is counted, then by DD-RSH-CAM's own states, at +1, 0 and −1, (+1/0) lies 0.46 eV inside the conduction band. The energy of so spread an electron depends on the cell. At its one k-point, the perfect crystal's lowest empty level lies 0.94 eV above the conduction-band bottom, and the electron gains up to 0.45 eV by exchange with itself.", "A shallow level's depth isn't the hybrid's own, since the model takes its mass and permittivity from the study in r²SCAN. In our tests on nine oxides of Zn, Cd or main-group metals, DD-RSH-CAM's gap was always wider than the measured one, by 0.7 eV on average. So this gap may be too wide, and levels may lie nearer one edge or both than is given.", "The remaining notes are on the crystal's structure and ground state.", "Another structure of this formula, one from the Materials Project in space group R-3, lies 65 meV per atom below the crystal."]}, "run_times": {"this_property": ["Our DFT code, r²SCAN DFPT permittivity and Born charges with their ground state (10 atoms, 162 k-points, further k-points of its own for the field's response): 9 s on 16 vCPUs (AMD EPYC).", "Our DFT code, RPA@r²SCAN dielectric matrix at one q-point with its ground state (10 atoms, 9 k-points, 851 empty bands, 150 eV screening cutoff): 18 s on 4 vCPUs (AMD EPYC).", "Our DFT code, DD-RSH-CAM single point (10 atoms, 98 k-points): 17 s on 16 vCPUs (AMD EPYC).", "Our DFT code, DD-RSH-CAM's screened stand-in single point with band energies (10 atoms, 98 k-points, bands at 1 k-point): 28 s on 16 vCPUs (AMD EPYC).", "Our DFT code, r²SCAN single point (10 atoms, 98 k-points): 5 s on 4 vCPUs (Intel Xeon 6975P-C).", "Our DFT code, HSE06 single point (10 atoms, 98 k-points): 15 s on 16 vCPUs (AMD EPYC).", "Our DFT code, r²SCAN single point with band energies (10 atoms, 6×6×6 k-mesh, bands at 4 k-points): 7 s on 4 vCPUs (AMD EPYC).", "Our DFT code, r²SCAN DFPT Γ-point phonons, permittivity and Born charges with their ground state (10 atoms, 162 k-points, further k-points of its own for the field's response): 2.2 min on 4 vCPUs (AMD EPYC 7R43).", "pydefect, finite-size charge corrections, 15 runs: 1 to 3 s each on 4 vCPUs, summing to 31 s.", "Its runs, timed or not, include those on the perfect crystal, and the semilocal search for the defect's structures."]}}